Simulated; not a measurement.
{"formula": "Ni3ZnSi2", "space_group": "P6/mmm", "property": "plasma frequency and Fermi velocity", "method": {"name": "r²SCAN", "program": "The DFT code and BoltzTraP2 26.3.1", "known_error": "In our tests on 28 metals, its plasma frequencies missed the measured ones by 13% in the median and were mostly too high, most of all in the magnets Fe and FeSn, at 1.7 and 2.6 times the measured."}, "notes": ["BoltzTraP2 interpolated the bands from 240 irreducible k-points. The sums over the Fermi surface are at 300 K, without spin–orbit coupling. The plasma frequency is Drude's, unscreened. All electrons are taken to have one mean free path λ, which isn't calculated. Correlations that make electrons heavier are left out."], "values": {"plasma_frequency_eV": 5.26, "rms_fermi_velocity_1e5_m_per_s": 5.23, "resistivity_times_mean_free_path_1e-16_ohm_m2": 11.3, "lowest_plasma_frequency_eV": 3.19, "highest_plasma_frequency_eV": 7.92, "resistivity_times_mean_free_path_along_best_axis_1e-16_ohm_m2": 5.93, "resistivity_times_mean_free_path_along_worst_axis_1e-16_ohm_m2": 20.8}, "structure": {"cell": {"a": 4.917, "c": 3.685}, "sites": [["Ni", "3f", 0.5, 0, 0], ["Zn", "1a", 0, 0, 0], ["Si", "2d", "1/3", "2/3", 0.5]], "relaxed_in": "r²SCAN", "starting_structure": "a calculated one from the Alexandria database"}, "ground_state": {"method": "r²SCAN", "program": "dft", "energy_above_hull_meV_per_atom": 31, "magnetic_order": "none"}, "notes_on_the_results": {"notes": ["The plasma frequency is 3.19 eV in the ab plane and 7.92 along c, with a root mean square of 5.26. On their own k-mesh, these sums have 0.50 states per eV and atom at the Fermi level.", "The resistivity times λ is 20.8 × 10⁻¹⁶ Ω m² in the ab plane and 5.93 along c, with a harmonic mean of 11.3.", "The remaining notes are on the crystal's structure and ground state.", "Another structure of this formula, one from the Materials Project in space group P1, lies 16 meV per atom below the crystal."]}, "run_times": {"this_property": ["r²SCAN single point with band energies, 3 runs (6 atoms, 704 k-points): from 7 s (bands at 98 k-points) to 15 s (bands at 320 k-points) on 4 vCPUs (Intel Xeon), summing to 37 s.", "BoltzTraP2, band interpolation and Boltzmann transport, 2 runs (6 atoms, 4 bands): 7 s (98 irreducible k-points) and 7 s (240 irreducible k-points) on 4 vCPUs (AMD EPYC).", "Together these used 3.4 vCPU-minutes."]}}